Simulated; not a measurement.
{"formula": "AgSbS2", "space_group": "C2/c", "property": "Seebeck coefficient against doping and temperature", "of": {"carriers": "holes"}, "method": {"name": "Boltzmann equation at a constant relaxation time, on HSE06's bands with spin–orbit coupling, as our own script fitted them to its levels and r²SCAN's", "program": "The DFT code and BoltzTraP2 26.3.1", "known_error": "In our only tests with gaps over 1 eV in r²SCAN, on three oxides and TiCoSb, whose gaps reach 2.2 eV, it fell short of all 14 measured coefficients, typically by a third. Our checks add no k-points between the lines that a note describes, so a value can occasionally be off by several times what they show, above all where many bands cross near an edge, as in a supercell."}, "notes": ["Each mass is that of one parabolic band with as many holes and the same conductivity or Seebeck coefficient.", "The values without an axis are for grains of all orientations side by side. In so low a symmetry the axes are the conductivity's principal ones, which are found anew at each doping and temperature.", "While one sign of carrier conducts, the coefficient depends on how the relaxation time changes with energy, and not on its length. The second set of values has scattering in proportion to the density of states, which in doped crystals missed measurements by more, nearly always falling short, and sometimes had the wrong sign.", "Doping only moves the Fermi level in the static crystal's bands, which is crude at 10²¹ per cm³. Phonon drag and polarons are left out, and whether the crystal can be so doped or so heated isn't calculated.", "The remaining notes are on the crystal's structure and ground state.", "r²SCAN puts Cu's and Ag's filled d levels too high, so such a compound's gap is typically 0.6 to 1.1 eV too narrow, and can close."], "caution": "Some of these results are doubtful; see the notes after them.", "structure": {"cell": {"a": 12.797, "b": 4.626, "c": 13.273, "beta": 98.65}, "sites": [["Ag", "4a", 0, 0, 0], ["Ag", "4e", 0, 0.4914, 0.25], ["Sb", "8f", 0.2452, 0.0246, 0.8723], ["S", "8f", 0.1088, 0.3074, 0.4142], ["S", "8f", 0.1439, 0.1524, 0.699]], "relaxed_in": "r²SCAN", "starting_structure": "a calculated one from the Materials Project"}, "values": {"net_doping_per_cm3": [1e+18, 1e+19, 1e+20, 1e+21], "seebeck_coefficient_microvolt_per_K": {"300 K": [663, 465, 274, 109], "600 K": [748, 549, 352, 160], "900 K": [782, 584, 386, 188]}, "seebeck_coefficient_with_scattering_by_density_of_states_microvolt_per_K": {"300 K": [581, 384, 197, 71], "600 K": [696, 498, 303, 133], "900 K": [754, 556, 359, 174]}, "seebeck_coefficient_by_axis_microvolt_per_K": {"best conducting": {"300 K": [633, 435, 306, 132], "600 K": [774, 576, 377, 178], "900 K": [800, 602, 403, 202]}, "second": {"300 K": [696, 498, 245, 87], "600 K": [721, 523, 326, 138], "900 K": [761, 562, 364, 169]}, "third": {"300 K": [663, 464, 268, 86], "600 K": [727, 529, 331, 139], "900 K": [764, 566, 368, 173]}}, "conductivity_over_relaxation_time_1e18_per_ohm_m_s": {"300 K": [0.02, 0.2, 1.9, 18], "600 K": [0.017, 0.17, 1.6, 15], "900 K": [0.014, 0.14, 1.4, 13]}, "conductivity_over_relaxation_time_by_axis_1e18_per_ohm_m_s": {"best conducting": {"300 K": [0.024, 0.24, 2.2, 26], "600 K": [0.024, 0.24, 2.4, 24], "900 K": [0.023, 0.23, 2.3, 22]}, "second": {"300 K": [0.022, 0.22, 2.2, 16], "600 K": [0.016, 0.16, 1.6, 13], "900 K": [0.012, 0.12, 1.2, 10]}, "third": {"300 K": [0.013, 0.13, 1.3, 10], "600 K": [0.01, 0.099, 0.98, 8.1], "900 K": [0.0078, 0.078, 0.77, 6.7]}}, "fermi_level_below_the_valence_band_top_eV": {"300 K": [-0.13, -0.07, -0.01, 0.09], "600 K": [-0.32, -0.2, -0.08, 0.06], "900 K": [-0.54, -0.36, -0.18, 0.02]}, "conductivity_mass_in_electron_masses": {"300 K": [1.4, 1.4, 1.5, 1.6], "600 K": [1.7, 1.7, 1.7, 1.9], "900 K": [2.0, 2.0, 2.0, 2.2]}, "seebeck_mass_in_electron_masses": {"300 K": [3.7, 3.7, 3.8, 4.0], "600 K": [3.6, 3.6, 3.6, 3.4], "900 K": [3.1, 3.1, 3.1, 2.9]}, "highest_power_factor_over_relaxation_time_1e10_W_per_m_K2_s": {"300 K": 23, "600 K": 39, "900 K": 46}, "doping_at_that_power_factor_per_cm3": {"300 K": 6e+20, "600 K": 8e+20, "900 K": 1e+21}, "seebeck_coefficient_at_that_power_factor_microvolt_per_K": {"300 K": 143, "600 K": 176, "900 K": 188}, "gap_of_these_bands_eV": 2.09}, "ground_state": {"method": "r²SCAN", "program": "dft", "energy_above_hull_meV_per_atom": 0, "magnetic_order": "none"}, "notes_on_the_results": {"notes": ["The bands are r²SCAN's, corrected by a fit to HSE06's own levels at 36 k-points. Near the edges the fit misses a point that is left out of it by about 5 meV, on average.", "The bands have a gap of 2.09 eV, against a gap of 1.57 eV in r²SCAN with spin–orbit coupling.", "The sums count the calculated bands' states within 1.2 eV of the band edges, with BoltzTraP2's limit on the Fermi function's argument (fd._FD_XMAX) set to 60. For the second set, our script finds the mean squared velocity at each energy in bins of 0.005 meV, on up to eight randomly shifted k-meshes.", "BoltzTraP2 interpolated the bands from 1,961 k-points that symmetry leaves distinct, and misses further points near the edges by about 1 meV. The crystal's lattice planes lie up to 13.1 Å apart, so each k-point near a band edge was put on a line of 16 across the zone, at right angles to those planes. As a check, the sums were repeated with lines of half as many, and with a Fourier series that is smoother from one line to the next, each time with other random shifts. That changes the given tables of Seebeck coefficients and conductivities by 3% or less, with a coefficient's size taken as at least 86 μV/K and at most 500.", "The highest power factor is sought among the dopings of 10¹⁷ to 10²¹ per cm³ that give the coefficient the carriers' own sign, and leave the Fermi level within 0.5 eV of the gap. At 900 K it is still rising at one of those limits.", "The remaining notes are on the crystal's structure and ground state.", "The crystal's relaxation began in space group Cc with 16 atoms in the primitive cell, and ended within 0.03 Å of the higher symmetry of space group C2/c.", "Learned potentials relaxed some other structures of this formula and put them higher, and DFT didn't calculate them, so one may still be lower."]}, "run_times": {"this_property": ["r²SCAN+SOC single point with band energies, 10 runs (16 atoms, 30 k-points): from 24 s (bands at 6 k-points) to 98 s (bands at 68 k-points) on 16 vCPUs (AMD EPYC), summing to 12 min.", "Gaussian-process model of a hybrid's correction to the bands, 3 runs: 2 to 4 s each on 4 vCPUs (AMD EPYC), summing to 9 s.", "HSE06+SOC single point with band energies, 4 runs (16 atoms, 12 k-points, light settings): from 1.8 min (bands at 6 k-points) to 2.4 min (bands at 9 k-points) on 32 vCPUs (AMD EPYC), summing to 8.7 min.", "r²SCAN+SOC single point with band energies, 19 runs (16 atoms, 30 k-points, bands at 78 k-points): 2.0 to 6.5 min each on 16 vCPUs (Intel Xeon), summing to 73 min.", "BoltzTraP2, band interpolation and Boltzmann transport, 3 runs (16 atoms, 14 bands): from 22 s (984 irreducible k-points) to 52 s (1,961 irreducible k-points) on 4 vCPUs (AMD EPYC), summing to 2.0 min.", "Together these used 28 vCPU-hours."]}}